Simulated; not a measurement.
{"formula": "Ag", "space_group": "P6_3/mmc", "property": "Seebeck coefficient against doping and temperature", "of": {"carriers": "holes"}, "method": {"name": "Boltzmann equation at a constant relaxation time, on r²SCAN's bands with spin–orbit coupling", "program": "The DFT code and BoltzTraP2 26.3.1", "known_error": "In our tests on six undoped semimetals at 300 K, it had the wrong sign in four, and missed the measured coefficients by 9 to 177 μV/K. In later tests with the DFT code on ScAs and WSi₂, whose bands overlap by over 1 eV, it had the right signs, and missed their small coefficients by up to 7 μV/K. Our only test on a doped crystal whose bands overlap by over 0.1 eV in r²SCAN was Cu₃SbSe₄, which is really a semiconductor, and there it missed measured coefficients by up to 340 μV/K."}, "notes": ["Each mass is that of one parabolic band with as many holes and the same conductivity or Seebeck coefficient. Those are of the holes alone, and count the undoped crystal's own among them. The Seebeck mass is null where no such band was found.", "The values without an axis are for grains of all orientations side by side.", "While one sign of carrier conducts, the coefficient depends on how the relaxation time changes with energy, and not on its length. The second set of values has scattering in proportion to the density of states, which in doped crystals missed measurements by more, nearly always falling short, and sometimes had the wrong sign. Among undoped semimetals it had the measured sign in CoSi, NbP, NbAs, TaAs and ScAs, but on r²SCAN's bands not in Fe₂VAl.", "Doping only moves the Fermi level in the static crystal's bands, which is crude at 10²¹ per cm³. Phonon drag and polarons are left out, and whether the crystal can be so doped or so heated isn't calculated."], "caution": "Some of these results are doubtful; see the notes after them.", "values": {"seebeck_coefficient_microvolt_per_K": null}, "structure": {"cell": {"a": 2.898, "c": 4.764}, "sites": [["Ag", "2c", "1/3", "2/3", 0.25]], "relaxed_in": "r²SCAN", "starting_structure": "a measured one from the Crystallography Open Database"}, "ground_state": {"method": "r²SCAN", "program": "dft", "energy_above_hull_meV_per_atom": 4, "magnetic_order": "none"}, "notes_on_the_results": {"notes": ["The interpolation misses further points by about 16 meV and puts a band edge 597 meV beyond every calculated level, which is more than our check allows. So the figures are only a guide, and aren't counted as this crystal's values.", "The undoped crystal's own electrons and holes change the coefficient by 10 μV/K or more up to 10²¹ per cm³ at 300 K, up to 10²¹ at 600 K and up to 10²¹ at 900 K, and the second set's often at heavier doping and lower temperature too. Those values, of which some even have their sign reversed, hang on the overlap, and on giving electrons and holes the same relaxation time. r²SCAN can close a real gap.", "The bands have an overlap of 7.91 eV, against an overlap of 8.00 eV without spin–orbit coupling. A narrow gap or an overlap can change much with the method, and these results with it.", "Within 0.3 eV of their top, the valence bands have maxima at H (2 valleys). Valleys with a barrier of under 15 meV between them count as one.", "BoltzTraP2 interpolated the bands from 607 k-points that symmetry leaves distinct, and misses further points in and around the overlap by about 16 meV.", "If the real crystal has a gap, even HSE06 may leave it too narrow or closed, since the structure was relaxed without one, which can move the bonds that set it.", "The undoped values hang on the overlap, and the coefficient above all on the assumption that electrons and holes have the same relaxation time. At 600 and 900 K the two sets disagree even in its sign, so the bands alone don't settle it.", "No doping that was calculated gives the coefficient the carriers' own sign, so they have no power factor.", "The remaining notes are on the crystal's structure and ground state.", "r²SCAN puts another form of this element lower, and its energy above the hull is measured from that."]}, "run_times": {"this_property": ["r²SCAN+SOC single point with band energies, 3 runs (2 atoms, 1,764 k-points): from 12 s (bands at 105 k-points) to 22 s (bands at 253 k-points) on 4 vCPUs, summing to 52 s.", "BoltzTraP2, band interpolation and Boltzmann transport (2 atoms, 10 bands, 607 irreducible k-points): 24 s on 4 vCPUs (AMD EPYC).", "BoltzTraP2, band interpolation and search for valleys (2 atoms, 10 bands, 607 irreducible k-points): 13 s on 4 vCPUs (AMD EPYC).", "Together these used 5.9 vCPU-minutes."]}}